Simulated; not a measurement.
{"formula": "Cs3Nd2TbTe6", "space_group": "C2/m", "property": "refractive index and optical absorption", "method": {"name": "r²SCAN+rVV10 by independent particles, moved to HSE06's gap, without excitons, local fields, phonons or spin–orbit coupling", "program": "our DFT code", "known_error": "We have no test with 4f electrons held in the core, and in our tests on 54 other crystals with direct gaps over 1.2 eV, it missed the refractive index measured below the gap by 3% on average."}, "notes": ["If p, d or f levels of Te form a band edge, spin–orbit coupling mixes them, which can brighten a weak or forbidden transition, though not one that parity forbids. The 4f electrons of Nd and Tb are held in the core, so every transition from or to them is missing, and the real crystal can absorb light below these onsets.", "The onsets share the error of HSE06's gap. In our tests on six semiconductors with 4f electrons in the core, HSE06's gap was narrower than the measured one, mostly an edge of absorption, by 0.35 eV on average and by up to 0.6.", "Coordinates of k are in the reciprocal axes of the conventional cell.", "The remaining notes are on the crystal's structure and ground state.", "Nd and Tb are calculated as trivalent, with their 4f electrons held in the core, so those moments and levels are left out. Their PAW files are pslibrary's, regenerated with an added f projector that was set by agreement with VASP.", "The gap in r²SCAN+rVV10 is typically 20 to 30% too narrow, by our tests.", "With spin–orbit coupling a gap in r²SCAN+rVV10 is usually too narrow, so it needn't be nearer the real one than the gap without.", "The ground state's values with spin–orbit coupling are our DFT code's without it, plus the changes that VASP finds in r²SCAN, since our DFT code can't add it with our PAW files that hold 4f electrons in the core."], "caution": "Some of these results are doubtful; see the notes after them.", "values": {"refractive_index_at_long_wavelengths": 2.48, "electronic_permittivity": 6.14, "refractive_index_at_589_nm": 2.8, "refractive_index_at_589_nm_by_polarisation": {"perpendicular to the ab plane": 2.63, "along b": 2.88, "along a": 2.88}, "birefringence_at_long_wavelengths": 0.128, "birefringence_at_589_nm": 0.25, "abbe_number": null, "onset_of_direct_absorption_at_1_per_μm_eV": 2.64, "onset_above_band_gap_eV": 0.76, "onset_of_direct_absorption_at_10_per_μm_eV": 2.74, "direct_absorption_at_589_nm_per_μm": 0, "efficiency_of_an_ideal_solar_cell_0.5_μm_thick_by_direct_absorption_percent": 6.7}, "structure": {"cell": {"a": 7.942, "b": 13.756, "c": 9.26, "beta": 106.61}, "sites": [["Cs", "2a", 0, 0, 0], ["Cs", "4g", 0, 0.3308, 0], ["Nd", "4h", 0, 0.1664, 0.5], ["Tb", "2d", 0, 0.5, 0.5], ["Te", "4i", 0.2389, 0, 0.6962], ["Te", "8j", 0.2283, 0.3367, 0.695]], "relaxed_in": "r²SCAN+rVV10", "starting_structure": "a calculated one from the Alexandria database"}, "ground_state": {"method": "r²SCAN+rVV10", "program": "our DFT code", "energy_above_hull_meV_per_atom": 2, "magnetic_order_without_4f_moments": "none"}, "notes_on_the_results": {"notes": ["Every transition is moved up by 0.42 eV, which makes the least direct gap 2.44 eV, as in HSE06. The band gap in HSE06 is 1.88 eV, and without phonons nothing is absorbed between the two.", "The transition across r²SCAN+rVV10's least direct gap, at a point near k = (0.51, 0.32, −0.45), is forbidden or nearly so: its Kane energy 2|p|²/m is under 0.01 eV. The first transition at that point whose mean Kane energy is 1 eV or more lies 0.26 eV higher.", "The polarisations' onsets lie close together: their spread, from where one reaches 1 per μm to where all do, is 0.06 eV.", "Up to 9 eV, the mean ε₂, smoothed by 0.1 eV, has peaks of 10 at 3.1 eV and 9.1 at 5.1 eV.", "The mean index rises by 0.4808 from 656 to 486 nm, for an Abbe number of 3.7, which doesn't count, since the crystal absorbs at or near those wavelengths.", "Sunlight (AM1.5G) offers 17.6 mA/cm² above the band gap of 1.88 eV, of which a film 500 nm thick on a mirror, with no reflection at its front, absorbs 4.7 by direct transitions. With only the radiative loss of a perfect absorber with that gap, a film's efficiency would be 6.7%. With so indirect a gap a real film also absorbs with a phonon's help, as silicon does, and could be far more efficient.", "Spin–orbit coupling, which is left out, narrows the least direct gap by an estimated 0.12 eV, and may move the onsets by as much.", "The remaining notes are on the crystal's structure and ground state.", "The ground state's band edges weren't searched for again with spin–orbit coupling, so its gap with that may be too wide."]}, "run_times": {"this_property": ["Our DFT code, HSE06 single point with band energies (12 atoms, 3×3×3 k-mesh, bands at 8 k-points): 8.8 min on 16 vCPUs (Intel Xeon).", "Our DFT code, r²SCAN+rVV10 single point with independent-particle optics (12 atoms, 40 k-points, 20-point k-mesh for the optics, 174 bands, k·p interpolation between the k-points): 3.7 min on 4 vCPUs (Intel Xeon).", "Our DFT code, r²SCAN+rVV10 single point with independent-particle optics (12 atoms, 40 k-points, 1 k-point for the optics, 42 empty bands): 75 s on 4 vCPUs (Intel Xeon).", "Together these used 2.7 vCPU-hours."]}}